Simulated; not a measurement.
{"formula": "Ca2Pt4Sn3Sb", "space_group": "P-4m2", "property": "Mössbauer parameters", "of": {"nucleus": "119Sn"}, "method": {"name": "r²SCAN", "program": "dft", "known_error": "In our tests its isomer shifts missed 27 measured ones by 0.12 mm/s on average, and its splittings were typically a quarter off, and too large for tin(II)."}, "notes": ["The parameters are for atoms at rest. Velocities are for the γ ray of 23.87 keV. The splitting has the sign of eQVzz, for the excited level's tabulated quadrupole moment Q of −132 mb (Stone, IAEA, INDC(NDS)-0833, 2021). A site's number counts its element's sites in the structure's order.", "The isomer shift is against CaSnO₃ or SnO₂, from the density at the nucleus by a straight line that is fitted to the measured shifts of 27 sites. How well it ranks similar crystals hasn't been tested.", "Spin–orbit coupling is left out, which can move the gradients at and beside Pt, Sn and Sb. In our tests it moved some heavy elements' by next to nothing, and Bi's in Bi₂Se₃ by over half."], "values": {"sites": {"Sn1": {"isomer_shift_mm_per_s": 1.82, "quadrupole_splitting_mm_per_s": 1.06, "Vzz_1e21_V_per_m2": -12.8, "asymmetry": 0, "Vzz_axis": "along c"}, "Sn2": {"isomer_shift_mm_per_s": 1.61, "quadrupole_splitting_mm_per_s": 0.27, "Vzz_1e21_V_per_m2": -3.24, "asymmetry": 0.13, "Vzz_axis": "along c (towards a neighbouring Pt)"}}, "mean_isomer_shift_mm_per_s": 1.68}, "structure": {"cell": {"a": 4.63, "c": 10.524}, "sites": [["Ca", "2g", 0, 0.5, 0.2385], ["Pt", "1a", 0, 0, 0], ["Pt", "1b", 0.5, 0.5, 0], ["Pt", "2g", 0, 0.5, 0.6274], ["Sn", "1c", 0.5, 0.5, 0.5], ["Sn", "2g", 0, 0.5, 0.8753], ["Sb", "1d", 0, 0, 0.5]], "relaxed_in": "r²SCAN", "starting_structure": "a calculated one from the Alexandria database"}, "ground_state": {"method": "r²SCAN", "program": "dft", "energy_above_hull_meV_per_atom": 98, "magnetic_order": "none"}, "notes_on_the_results": {"notes": ["By Löwdin's projections, Sn1's valence shell holds 1.49 s and 2.78 p electrons, of which the p orbital along the axis of Vzz holds 1.10 electrons, and the two across it 0.84 each on average; Sn2's valence shell holds 1.44 s and 2.93 p electrons, of which the p orbital along the axis of Vzz holds 0.97 electrons, and the two across it 0.98 each on average. These counts move charge from anions to cations, so they compare only between sites with like neighbours, and to about 0.03 electron. In our tests such counts followed large changes of a gradient, but not always those of about 10%. In a few test crystals an s electron was worth about +3.6 mm/s of shift, and a p electron −0.4."]}, "run_times": {"this_property": ["r²SCAN single point with electric field gradients (10 atoms, 1,800 k-points): 26 s on 16 vCPUs (AMD EPYC).", "r²SCAN single point with electric field gradients (10 atoms, 784 k-points): 45 s on 4 vCPUs (Intel Xeon).", "r²SCAN single point (10 atoms, 384 k-points): 49 s on 4 vCPUs (Intel Xeon).", "Together these used 13 vCPU-minutes."]}}